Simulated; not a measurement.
{"series": "one dangling bond's passivants (at H173, a dangling bond on N, backed by three Ga) in a stack of SiO₂ on the polar faces of Al₀.₂₅Ga₀.₇₅N, by the passivant", "what_changes": "the passivant", "about": "These values are gathered from the members' own records, and the series may have further members that aren't given here. A pair of members is compared in the methods that have both. The methods disagree on it if two put it in opposite orders, each by more than any stated margin, and it's otherwise too close to tell if one is within that margin. Signs are counted likewise. A percentage is null where the mean size is within the margin. Agreement between methods doesn't show that they're right.", "quantities": [{"quantity": "the binding energy against the free atoms or radicals, in eV, with the Fermi level at mid-gap in Al₀.₂₅Ga₀.₇₅N", "methods_and_checks": ["Plane-wave PAW DFT, with waves that fade out about a cutoff of 510 eV and end at 561, the one k-point (¼, ¼, ¼) and 0.01 eV of Gaussian smearing. The meta-GGA r²SCAN and the screened hybrid HSE06 each relaxed all the atoms, at a fixed lattice. The learned potential PET-MAD proposed the forms. Each defect is in its lowest held charge, and a group such as OH is whole unless a note says otherwise. A layer's band edges are calculated apart, in the same functional on a k-mesh, and lined up by the potential at its inner atoms. They are the bulk material's, and lack a thin layer's confinement, though a monolayer's are those of the lone sheet. A crystal's have r²SCAN's shift from spin–orbit coupling, which nothing else has, and a glass's lie in the tails of its bands. Against 10 measured activation energies of H₂'s reaction with dangling bonds and of the H's loss, with zero-point terms, HSE06 was 0.35 eV off on average (16% of their size). That missed our marks, but beat predicting no change between like cases. The others' mean misses were: HISS 0.36 eV (17%), r²SCAN 0.39 eV (18%). At the Si and Ge of a channel, its barriers counted from H₂ in the gas were on average 0.33 eV too low (21%), and its energies to free an H atom 0.48 eV too high (18%). Some of the measured barriers count from H₂ dissolved in the oxide, which could move that first error by 0.1 eV (6%) either way. Those are all in Si, SiGe, SiC or SiO₂, and no other material's, passivant's or step's energy was checked. r²SCAN's anharmonic X–H stretches were on average 2.6% from 12 measured ones, some of them on free surfaces. That failed our check, as it did no better between like cases than predicting no change. Against 10 measured levels of dangling bonds at Si and SiC under SiO₂, HSE06 was 0.58 eV off on average (28% of the gap). That failed our check, as it did no better between like cases than predicting no change. On Si its +1/0 levels were on average 0.31 eV too low (28%), and its 0/−1 levels 0.13 eV too high (12%). On SiC those of a C adatom over a second-layer C, which may not be the measured centre, were 2.01 eV too high (62%). On the hollow site, which was tried afterwards, its +1/0 level was 0.43 eV too low (13%), and its 0/−1 level 0.92 eV too high (28%). Against 46 measured levels of main-group defects in bulk crystals, placed in the middle of such stacks' channels, HSE06 gave a value for 43, and was 0.13 eV off on average (7% of the gap). That missed our marks, but beat predicting no change between like cases. Against 24 measured levels of transition metals placed likewise, HSE06 was 0.18 eV off on average (13% of the gap). That passed our check. Against 9 measured levels in insulators, which are less surely assigned, HSE06 gave a value for 7, and was 0.54 eV off on average (8% of the insulator's calculated gap), mostly too low. That missed our marks, but beat predicting no change between like cases. Against 36 measured valence offsets at insulators, HSE06 was 0.73 eV off on average (36% of their size), mostly too low. That missed our marks, but beat predicting no change between like cases. HSE06's isotropic hyperfine couplings were a median of 22% from 9 measured ones. That missed our marks, but beat predicting no change between like cases. For SiO₂ on the polar faces of Al₀.₂₅Ga₀.₇₅N, the HSE06 barrier for holes from Al₀.₂₅Ga₀.₇₅N into amorphous SiO₂, at its (0001) face, is 2.27 eV (70%) under one laboratory's measurement."], "members": [{"member": "F", "note": "The stack was built round an H atom at this site, so a larger passivant may have less room than one that was there as the insulator grew. In HSE06's charge −1 the passivant has left the defect's own atoms, and bonds to Ga169 and Si196. In HSE06's charge −2 the passivant has left the defect's own atoms, and bonds to Ga169 and Si196. With the passivant: In HSE06's charge −1 and −2 every held start rebonded, so that the defect left the site at which it was made, or spread into the glass. A level to a charge that stayed includes that rearrangement, which needn't be undone when the carrier returns. ", "HSE06": 1.91, "HISS": 1.82, "r²SCAN": 2.0}, {"member": "H", "HSE06": 4.96, "HISS": 5.0, "r²SCAN": 4.88}], "agreement": {"margin": 0.05, "all methods": {"on_each_member's_sign": {"agree": 2, "disagree": 0}, "on_each_pair's_order": {"agree": 1, "disagree": 0}}, "HISS against HSE06": {"on_each_member's_sign": {"agree": 2, "disagree": 0}, "on_each_pair's_order": {"agree": 1, "disagree": 0}, "mean_difference": -0.025, "mean_absolute_difference_as_percent_of_the_mean_size": 1.9, "mean_absolute_difference_in_changes_between_members_as_percent_of_their_mean_size": 4.3}, "r²SCAN against HSE06": {"on_each_member's_sign": {"agree": 2, "disagree": 0}, "on_each_pair's_order": {"agree": 1, "disagree": 0}, "mean_difference": 0.005, "mean_absolute_difference_as_percent_of_the_mean_size": 2.5, "mean_absolute_difference_in_changes_between_members_as_percent_of_their_mean_size": 5.6}}}, {"quantity": "the energy that passivation takes up, in eV, with atoms exchanged with their elements and the Fermi level at mid-gap in Al₀.₂₅Ga₀.₇₅N", "methods_and_checks": ["Plane-wave PAW DFT, with waves that fade out about a cutoff of 510 eV and end at 561, the one k-point (¼, ¼, ¼) and 0.01 eV of Gaussian smearing. The meta-GGA r²SCAN and the screened hybrid HSE06 each relaxed all the atoms, at a fixed lattice. The learned potential PET-MAD proposed the forms. Each defect is in its lowest held charge, and a group such as OH is whole unless a note says otherwise. A layer's band edges are calculated apart, in the same functional on a k-mesh, and lined up by the potential at its inner atoms. They are the bulk material's, and lack a thin layer's confinement, though a monolayer's are those of the lone sheet. A crystal's have r²SCAN's shift from spin–orbit coupling, which nothing else has, and a glass's lie in the tails of its bands. Against 10 measured activation energies of H₂'s reaction with dangling bonds and of the H's loss, with zero-point terms, HSE06 was 0.35 eV off on average (16% of their size). That missed our marks, but beat predicting no change between like cases. The others' mean misses were: HISS 0.36 eV (17%), r²SCAN 0.39 eV (18%). At the Si and Ge of a channel, its barriers counted from H₂ in the gas were on average 0.33 eV too low (21%), and its energies to free an H atom 0.48 eV too high (18%). Some of the measured barriers count from H₂ dissolved in the oxide, which could move that first error by 0.1 eV (6%) either way. Those are all in Si, SiGe, SiC or SiO₂, and no other material's, passivant's or step's energy was checked. r²SCAN's anharmonic X–H stretches were on average 2.6% from 12 measured ones, some of them on free surfaces. That failed our check, as it did no better between like cases than predicting no change. Against 10 measured levels of dangling bonds at Si and SiC under SiO₂, HSE06 was 0.58 eV off on average (28% of the gap). That failed our check, as it did no better between like cases than predicting no change. On Si its +1/0 levels were on average 0.31 eV too low (28%), and its 0/−1 levels 0.13 eV too high (12%). On SiC those of a C adatom over a second-layer C, which may not be the measured centre, were 2.01 eV too high (62%). On the hollow site, which was tried afterwards, its +1/0 level was 0.43 eV too low (13%), and its 0/−1 level 0.92 eV too high (28%). Against 46 measured levels of main-group defects in bulk crystals, placed in the middle of such stacks' channels, HSE06 gave a value for 43, and was 0.13 eV off on average (7% of the gap). That missed our marks, but beat predicting no change between like cases. Against 24 measured levels of transition metals placed likewise, HSE06 was 0.18 eV off on average (13% of the gap). That passed our check. Against 9 measured levels in insulators, which are less surely assigned, HSE06 gave a value for 7, and was 0.54 eV off on average (8% of the insulator's calculated gap), mostly too low. That missed our marks, but beat predicting no change between like cases. Against 36 measured valence offsets at insulators, HSE06 was 0.73 eV off on average (36% of their size), mostly too low. That missed our marks, but beat predicting no change between like cases. HSE06's isotropic hyperfine couplings were a median of 22% from 9 measured ones. That missed our marks, but beat predicting no change between like cases. For SiO₂ on the polar faces of Al₀.₂₅Ga₀.₇₅N, the HSE06 barrier for holes from Al₀.₂₅Ga₀.₇₅N into amorphous SiO₂, at its (0001) face, is 2.27 eV (70%) under one laboratory's measurement."], "members": [{"member": "F", "note": "The stack was built round an H atom at this site, so a larger passivant may have less room than one that was there as the insulator grew. In HSE06's charge −1 the passivant has left the defect's own atoms, and bonds to Ga169 and Si196. In HSE06's charge −2 the passivant has left the defect's own atoms, and bonds to Ga169 and Si196. With the passivant: In HSE06's charge −1 and −2 every held start rebonded, so that the defect left the site at which it was made, or spread into the glass. A level to a charge that stayed includes that rearrangement, which needn't be undone when the carrier returns. ", "HSE06": -1.13, "HISS": -1.18, "r²SCAN": -1.14}, {"member": "H", "HSE06": -2.7, "HISS": -2.73, "r²SCAN": -2.54}, {"member": "O in place of the N", "HSE06": -4.37, "HISS": -4.43, "r²SCAN": -4.26}, {"member": "S in place of the N", "HSE06": -1.54, "HISS": -1.56, "r²SCAN": -1.33}], "agreement": {"margin": 0.05, "all methods": {"on_each_member's_sign": {"agree": 4, "disagree": 0}, "on_each_pair's_order": {"agree": 6, "disagree": 0}}, "HISS against HSE06": {"on_each_member's_sign": {"agree": 4, "disagree": 0}, "on_each_pair's_order": {"agree": 6, "disagree": 0}, "mean_difference": -0.04, "mean_absolute_difference_as_percent_of_the_mean_size": 1.6, "mean_absolute_difference_in_changes_between_members_as_percent_of_their_mean_size": 1.3}, "r²SCAN against HSE06": {"on_each_member's_sign": {"agree": 4, "disagree": 0}, "on_each_pair's_order": {"agree": 6, "disagree": 0}, "mean_difference": 0.118, "mean_absolute_difference_as_percent_of_the_mean_size": 5.0, "mean_absolute_difference_in_changes_between_members_as_percent_of_their_mean_size": 6.5}}}]}